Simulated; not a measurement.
{"material": "P4/nmm PaAs₂(001) on R-3m Pt₃Te₄(0001)", "family": "joints between two conductors", "design": {"substrate": "Pt3Te4", "film": "PaAs2", "fit": 1}, "method": "One abrupt interface between two stoichiometric slabs in vacuum, at 0 K, with the film strained to the substrate. Indices are on the axes of each space group's standard setting. Each crystal was relaxed beforehand in r²SCAN+rVV10 in VASP. The learned potential PET-MAD ranked its faces and endings, and with D3 chose the arrangement, and but for magnetic metals and some other magnets set the film's thinning and inner displacements and each slab's far face, which DFT holds as they are. r²SCAN+rVV10 in our DFT code (PAW, 480 eV, dipole correction) relaxed up to 6 Å on each side of the interface, and the same atoms of each slab alone, for up to three pairs of endings. The values are those of the pair with the highest work of separation less the cost of its two cuts, which is the potential's less what the bare slabs gain in DFT.", "check_against_measurements": {"summary": "The works were compared with published values for 30 pairs. The 6 pairs of solid elements, whose values rest on estimated surface energies, were 0.27 J/m² off (root mean square), but the 24 of a metal on a carbide, nitride or boride, mostly measured as liquid drops and then raised by 28% (the median by which the solid metals' calculated surface energies exceed their liquids' measured surface tensions), were 1.3 J/m² too high on average, and their differences hardly beat predicting none (1.15 against 1.26 J/m²). The work functions of 41 faces, nearly all of elements, were 0.31 eV off, and 0.11 eV too low on average. Works between other compounds, and the distance, are unchecked. About a fifth of the library was added after this comparison: most of its magnets, ordered alloys and semimetals, every crystal of over 24 atoms, and those with Pr, Nd or a noble gas.", "properties": {"work of separation": {"bar": "missed, with an error in a change of 1.18 J/m², against a bar of 0.45 and 1.44 for predicting no change", "least_change_taken_as_resolved": "1.45 J/m²"}, "contact potential": {"bar": "missed, with an error in a change of 0.41 eV, against a bar of 0.30 and 0.82 for predicting no change", "least_change_taken_as_resolved": "0.45 eV"}}}, "warnings": ["Nothing tests how far the two crystals would react in time, or whether this interface could be grown. Other faces, endings or oxygen contents can give very different values."], "substrate": {"formula": "Pt3Te4", "space_group": "R-3m", "lattice_lengths_A": [3.997, 3.997, 36.232], "face": "(0001)", "cells_in_the_ending": 1, "outer_planes_before_relaxing": "Te, Pt at 1.2 Å, Pt at 2.7 Å", "on_the_relaxed_bare_face": "each element's outermost atom lies at a depth of 0.0 Å for Te and 1.2 Å for Pt", "bare_work_function_eV": 4.78}, "film": {"formula": "PaAs2", "space_group": "P4/nmm", "lattice_lengths_A": [3.998, 3.998, 8.139], "face": "(001)", "cells_in_the_ending": 1, "outer_planes_before_relaxing": "As, Pa at 0.7 Å, As₂ at 2.9 Å", "on_the_relaxed_bare_face": "each element's outermost atom lies at a depth of 0.0 Å for As and 0.8 Å for Pa", "note": "The lattice lengths are the unstrained crystal's, and the bare levels the strained film's.", "bare_work_function_eV": 4.7}, "fit": "5 cells of PaAs₂(001) on 6 of Pt₃Te₄(0001), with [100] along [1-210], in 83.0 Å² and 102 atoms; the film is strained by +3.9% and +0.0% in the plane and −1.2% along its normal", "values": {"work_of_separation_J_per_m2": 0.71, "shortest_distance_across_A": 2.75, "contact_potential_eV": -0.07}, "standard_errors": {}, "definitions": {"work_of_separation_J_per_m2": "The energy to part the interface into two relaxed slabs, with the film still strained.", "shortest_distance_across_A": "The shortest distance between an atom of the substrate and one of the film.", "contact_potential_eV": "The film's work function less the substrate's, on the bare faces that join."}, "search": ["the learned potential PET-MAD, with D3's dispersion, relaxed 32 placings of 2 pairs of endings, and has a work of separation of 0.86 J/m² for this one", "Pt₃Te₄ ends, before relaxing and in one cell of its face, in Te, Pt at 1.2 Å, Pt at 2.7 Å", "PaAs₂ ends, before relaxing and in one cell of its face, in As, Pa at 0.7 Å, As₂ at 2.9 Å"], "other_endings": ["in the same DFT with Pt₃Te₄ ending in Te, Pt at 1.4 Å, Te at 2.8 Å, which ranks 0.12 J/m² behind: contact potential +0.04 eV and work of separation 0.58 J/m², with a bare work function of 4.67 eV for Pt₃Te₄ and As–Te nearest across (its joined cell's furthest atom, of Te, moved 0.28 Å)"], "bonding": "shortest distance across 2.75 Å (As–Te, the film's atom first); contacts within 1.17 times their covalent radii and 0.7 Å of both atoms' shortest: As–Te 1.2 per nm² at 2.75 Å, Pa–Te 6.0 per nm² at 3.30–3.53 Å", "structure": {"cell_A": [[3.997, 0.0, 0.0], [0.0, 20.769, 0.0], [0.0, 0.0, 40.32]], "symbols": "Te Pt Te Te Pt Pt Te Te Pt Te Te Pt Pt Te Te Pt Te Te Pt Pt Te Te Pt Te Te Pt Pt Te Te Pt Te Te Pt Pt Te Te Pt Te Te Pt Pt Te As Pa As As Pa As As Pa As As Pa As As Pa As As Pa As As Pa As As Pa As As Pa As As Pa As As Pa As As Pa As As Pa As As Pa As As Pa As As Pa As As Pa As As Pa As As Pa As As Pa As", "substrate_atoms": 42, "positions_from_the_learned_potential_A": [[3.99, 2.3, 7.29], [1.99, 1.15, 8.7], [1.99, 3.46, 10.09], [3.94, 2.34, 12.9], [1.94, 1.17, 14.13], [3.95, 20.74, 15.55], [3.97, 2.28, 16.76], [1.99, 5.76, 7.29], [3.99, 4.61, 8.7], [3.99, 6.92, 10.09], [1.96, 5.76, 12.86], [3.96, 4.66, 14.14], [1.95, 3.49, 15.57], [1.91, 5.81, 16.8], [3.99, 9.23, 7.29], [1.99, 8.07, 8.7], [1.99, 10.38, 10.09], [3.94, 9.19, 12.8], [1.93, 8.06, 14.07], [3.93, 6.98, 15.57], [0.05, 9.36, 16.76], [1.99, 12.69, 7.29], [3.99, 11.53, 8.7], [3.99, 13.84, 10.09], [2.04, 12.68, 12.72], [0.05, 11.53, 13.95], [2.04, 10.38, 15.42], [2.06, 12.73, 16.52], [3.99, 16.15, 7.29], [1.99, 14.99, 8.7], [1.99, 17.3, 10.09], [0.05, 16.18, 12.73], [2.04, 15.0, 13.92], [0.05, 13.88, 15.36], [0.07, 16.12, 16.7], [1.99, 19.61, 7.29], [3.99, 18.46, 8.7], [3.99, 20.77, 10.09], [2.04, 19.65, 12.84], [0.04, 18.46, 14.04], [2.05, 17.27, 15.42], [1.91, 19.51, 16.77], [0.58, 19.01, 33.03], [2.58, 16.94, 32.3], [2.59, 19.0, 30.12], [0.58, 16.92, 30.11], [0.58, 19.01, 27.87], [2.58, 16.93, 27.22], [0.59, 19.0, 24.96], [2.58, 16.93, 24.31], [2.58, 18.99, 22.07], [0.61, 16.95, 22.06], [0.62, 19.09, 19.81], [2.56, 17.01, 19.35], [0.58, 14.86, 33.03], [2.58, 12.78, 32.3], [2.59, 14.85, 30.12], [0.58, 12.77, 30.11], [0.58, 14.85, 27.87], [2.58, 12.77, 27.22], [0.59, 14.85, 24.96], [2.58, 12.77, 24.31], [2.55, 14.8, 22.04], [0.55, 12.75, 22.01], [0.54, 14.99, 19.81], [2.54, 12.77, 19.2], [0.58, 10.7, 33.03], [2.58, 8.63, 32.3], [2.59, 10.69, 30.12], [0.58, 8.61, 30.11], [0.58, 10.7, 27.87], [2.58, 8.62, 27.22], [0.59, 10.7, 24.96], [2.58, 8.62, 24.31], [2.56, 10.69, 22.05], [0.59, 8.56, 22.06], [0.55, 10.58, 19.83], [2.54, 8.55, 19.31], [0.58, 6.55, 33.03], [2.58, 4.48, 32.3], [2.59, 6.54, 30.12], [0.58, 4.46, 30.11], [0.58, 6.54, 27.87], [2.58, 4.47, 27.22], [0.59, 6.54, 24.96], [2.58, 4.47, 24.31], [2.58, 6.54, 22.07], [0.61, 4.52, 22.09], [0.63, 6.49, 19.79], [2.65, 4.42, 19.37], [0.58, 2.39, 33.03], [2.58, 0.32, 32.3], [2.59, 2.39, 30.12], [0.58, 0.3, 30.11], [0.58, 2.39, 27.87], [2.58, 0.31, 27.22], [0.59, 2.39, 24.96], [2.58, 0.31, 24.31], [2.6, 2.38, 22.12], [0.58, 0.27, 22.09], [0.61, 2.4, 19.9], [2.59, 0.39, 19.33]], "relaxed_positions_A": [[3.99, 2.3, 7.29], [1.99, 1.15, 8.7], [1.99, 3.46, 10.09], [3.94, 2.32, 12.9], [1.94, 1.15, 14.09], [3.94, 20.74, 15.53], [4.0, 2.29, 16.76], [1.99, 5.76, 7.29], [3.99, 4.61, 8.7], [3.99, 6.92, 10.09], [1.99, 5.72, 12.83], [3.98, 4.64, 14.1], [1.98, 3.47, 15.55], [1.95, 5.8, 16.75], [3.99, 9.23, 7.29], [1.99, 8.07, 8.7], [1.99, 10.38, 10.09], [3.97, 9.13, 12.77], [1.97, 8.03, 14.03], [3.96, 6.97, 15.57], [0.08, 9.37, 16.72], [1.99, 12.69, 7.29], [3.99, 11.53, 8.7], [3.99, 13.84, 10.09], [2.06, 12.64, 12.69], [0.07, 11.48, 13.88], [2.07, 10.35, 15.37], [2.1, 12.69, 16.48], [3.99, 16.15, 7.29], [1.99, 14.99, 8.7], [1.99, 17.3, 10.09], [0.08, 16.17, 12.73], [2.07, 14.98, 13.88], [0.08, 13.84, 15.3], [0.11, 16.05, 16.66], [1.99, 19.61, 7.29], [3.99, 18.46, 8.7], [3.99, 20.77, 10.09], [2.06, 19.62, 12.85], [0.07, 18.45, 14.02], [2.08, 17.24, 15.42], [1.89, 19.51, 16.72], [0.53, 19.01, 33.1], [2.53, 16.94, 32.38], [2.54, 19.0, 30.2], [0.52, 16.92, 30.19], [0.53, 19.01, 27.95], [2.53, 16.93, 27.3], [0.53, 19.01, 25.04], [2.53, 16.93, 24.39], [2.57, 19.02, 22.17], [0.53, 16.97, 22.15], [0.59, 19.06, 19.96], [2.52, 17.0, 19.37], [0.53, 14.86, 33.1], [2.53, 12.79, 32.38], [2.54, 14.85, 30.2], [0.52, 12.77, 30.19], [0.53, 14.85, 27.95], [2.53, 12.78, 27.3], [0.53, 14.85, 25.04], [2.53, 12.78, 24.39], [2.5, 14.8, 22.13], [0.53, 12.78, 22.09], [0.5, 14.97, 19.94], [2.49, 12.77, 19.2], [0.53, 10.7, 33.1], [2.53, 8.63, 32.38], [2.54, 10.7, 30.2], [0.52, 8.61, 30.19], [0.53, 10.7, 27.95], [2.53, 8.62, 27.3], [0.53, 10.7, 25.04], [2.53, 8.62, 24.39], [2.5, 10.73, 22.14], [0.52, 8.57, 22.14], [0.49, 10.59, 19.95], [2.49, 8.56, 19.33], [0.53, 6.55, 33.1], [2.53, 4.48, 32.38], [2.54, 6.54, 30.2], [0.52, 4.46, 30.19], [0.53, 6.55, 27.95], [2.53, 4.47, 27.3], [0.53, 6.55, 25.04], [2.53, 4.47, 24.39], [2.56, 6.53, 22.16], [0.55, 4.51, 22.16], [0.57, 6.5, 19.92], [2.58, 4.42, 19.39], [0.53, 2.4, 33.1], [2.53, 0.32, 32.38], [2.54, 2.39, 30.2], [0.52, 0.31, 30.19], [0.53, 2.39, 27.95], [2.53, 0.32, 27.3], [0.53, 2.39, 25.04], [2.53, 0.31, 24.39], [2.52, 2.39, 22.2], [0.54, 0.28, 22.17], [0.53, 2.38, 20.02], [2.54, 0.37, 19.35]], "largest_force_eV_per_A": 0.06}, "run_times": ["structure search with the learned potential PET-MAD and D3 (102 atoms): 130 s on 16 vCPUs (Intel Xeon).", "r²SCAN+rVV10 relaxation of a slab in our DFT code, 3 runs (60 to 102 atoms): 435 to 2,485 s each on 16 vCPUs (AMD EPYC).", "r²SCAN+rVV10 single point of a slab in our DFT code, 3 runs (60 to 102 atoms): 307 to 4,271 s each on 16 vCPUs (AMD EPYC).", "r²SCAN+rVV10 relaxation of a slab in our DFT code, 2 runs (42 atoms): 35 to 76 s each on 16 vCPUs (AMD EPYC, Intel Xeon).", "r²SCAN+rVV10 single point of a slab in our DFT code, 2 runs (42 atoms): 40 to 186 s each on 16 vCPUs (AMD EPYC, Intel Xeon)."]}